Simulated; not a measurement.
{"formula": "Hf6NiRh5", "space_group": "Immm", "property": "electric field gradients and quadrupole couplings", "method": {"name": "r²SCAN", "program": "our DFT code", "known_error": "In our tests on 74 crystals, 83 quadrupole couplings of various elements lay typically 10% from the measured ones, and within 25% four times in five, though small ones can be far off."}, "notes": ["The gradients are for atoms at rest. Vzz is the tensor's principal value of largest size. A coupling is the size of eQVzz/h, for the isotope's tabulated quadrupole moment Q (Stone, IAEA, INDC(NDS)-0833, 2021). A site's number counts its element's sites in the structure's order.", "Spin–orbit coupling is left out, which can move the gradients at and beside Hf. In our tests it moved some heavy elements' by next to nothing, and Bi's in Bi₂Se₃ by over half.", "The gradient at Ni is less sure than the known error says. In our repeats of gradients over 0.3 × 10²¹ V/m² that passed our other checks, our DFT code's and VASP's sizes differed by over a quarter at 17 of 48 sites of Ni and 12 of 44 of Ir, against 4% of all others."], "caution": "Some of these results are doubtful; see the notes after them.", "values": {"sites": {"Hf1": {"Vzz_1e21_V_per_m2": 1.61, "asymmetry": 0.2, "Vzz_axis": "along a", "isotope": "177Hf", "quadrupole_coupling_size_MHz": 131, "highest_NQR_line_MHz": 28.0}, "Hf2": {"Vzz_1e21_V_per_m2": -3.14, "asymmetry": 0.72, "Vzz_axis": "at 79° to its shortest bond (to Rh)", "isotope": "177Hf", "quadrupole_coupling_size_MHz": 256, "highest_NQR_line_MHz": 51.9}, "Ni": {"Vzz_1e21_V_per_m2": -0.48, "asymmetry": 0.65, "isotope": "61Ni", "quadrupole_coupling_size_MHz": 1.88, "highest_NQR_line_MHz": 1.0}, "Rh1": {"Vzz_1e21_V_per_m2": -2.37, "asymmetry": 0.02}, "Rh2": {"Vzz_1e21_V_per_m2": 3.13, "asymmetry": 0.23}, "Rh3": {"Vzz_1e21_V_per_m2": 0.9, "asymmetry": 0.74}}}, "structure": {"cell": {"a": 4.537, "b": 6.548, "c": 13.742}, "sites": [["Hf", "4g", 0, 0.2418, 0], ["Hf", "8l", 0, 0.2553, 0.336], ["Ni", "2b", 0, 0.5, 0.5], ["Rh", "2c", 0.5, 0.5, 0], ["Rh", "4i", 0, 0, 0.1783], ["Rh", "4j", 0.5, 0, 0.3393]], "relaxed_in": "r²SCAN", "starting_structure": "a calculated one from the Alexandria database"}, "ground_state": {"method": "r²SCAN", "program": "our DFT code", "energy_above_hull_meV_per_atom": 73, "magnetic_order": "none"}, "notes_on_the_results": {"notes": ["At Hf1, a coarser mesh of k-points changes the gradient by 13%.", "At Ni, Rh1, Rh2 and Rh3, a coarser mesh of k-points may change the gradient by up to a quarter, or by 0.04 × 10²¹ V/m² where it is small."]}, "run_times": {"this_property": ["Our DFT code, r²SCAN single point with electric field gradients, 2 runs (12 atoms): 13 s (480 k-points) and 45 s (960 k-points) on 16 vCPUs."]}}